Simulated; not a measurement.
{"formula": "CsTiP2S8", "space_group": "Cc", "property": "effective masses", "method": {"name": "r²SCAN+rVV10 without spin–orbit coupling or phonons, as the bare bands' conductivity masses, averaged over each edge's carriers at 300 K", "program": "The DFT code and BoltzTraP2 26.3.1"}, "notes": ["A carrier's mass is the harmonic mean over directions.", "The distance to the next band is the least at one k-point, among the states within 0.1 eV of the edge.", "A density-of-states mass gives the effective density of states at 300 K, and can lie under the conductivity mass where a band isn't parabolic.", "Values are capped at 50 mₑ. A heavier mass is only rough, and the interpolation's noise can make it far too light.", "The remaining notes are on the crystal's structure and ground state.", "The gap in r²SCAN+rVV10 is typically 20 to 30% too narrow, by our tests."], "caution": "Some of these results are doubtful; see the notes after them.", "structure": {"cell": {"a": 22.011, "b": 6.903, "c": 17.126, "beta": 98.38}, "sites": [["Cs", "4a", 0, 0.2048, 0], ["Cs", "4a", 0.1597, 0.2622, 0.7347], ["Ti", "4a", 0.2638, 0.3773, 0.0048], ["Ti", "4a", 0.4158, 0.1554, 0.7478], ["P", "4a", 0.0513, 0.2308, 0.2484], ["P", "4a", 0.1449, 0.364, 0.4936], ["P", "4a", 0.3353, 0.3244, 0.8655], ["P", "4a", 0.3433, 0.1503, 0.1405], ["S", "4a", 0.0172, 0.4919, 0.2792], ["S", "4a", 0.0706, 0.3046, 0.5392], ["S", "4a", 0.0758, 0.0608, 0.3536], ["S", "4a", 0.1182, 0.2435, 0.1851], ["S", "4a", 0.1531, 0.3592, 0.9523], ["S", "4a", 0.1595, 0.1607, 0.4022], ["S", "4a", 0.2302, 0.3241, 0.5584], ["S", "4a", 0.2501, 0.1579, 0.1106], ["S", "4a", 0.2774, 0.1306, 0.9066], ["S", "4a", 0.3171, 0.4208, 0.4181], ["S", "4a", 0.3223, 0.3463, 0.7457], ["S", "4a", 0.3679, 0.3763, 0.0758], ["S", "4a", 0.3718, 0.162, 0.2591], ["S", "4a", 0.381, 0.1026, 0.6082], ["S", "4a", 0.4237, 0.2242, 0.8886], ["S", "4a", 0.4752, 0.4263, 0.7047]], "relaxed_in": "r²SCAN+rVV10", "starting_structure": "a measured one from the Crystallography Open Database"}, "values": {"electron_mass_mₑ": 49, "electron_masses_by_direction_mₑ": {"at 9° from the normal to the bc plane": 29, "along b": "over 50", "at 9° from c": "over 50"}, "electron_density_of_states_mass_mₑ": 14, "effective_density_of_conduction_states_at_300_K_per_cm3": 1.3e+21, "conduction_bottom_at": "Γ", "distance_to_the_next_conduction_band_eV": 0.0, "hole_mass_mₑ": 4.2, "hole_masses_by_direction_mₑ": {"along b": 2.0, "at 4° from [101]": 5.6, "at 19° from [10−1]": 32}, "hole_density_of_states_mass_mₑ": 4.1, "effective_density_of_valence_states_at_300_K_per_cm3": 2.1e+20, "valence_top_at": "Γ", "distance_to_the_next_valence_band_eV": 0.0}, "ground_state": {"method": "r²SCAN+rVV10", "program": "dft", "energy_above_hull_meV_per_atom": 0, "magnetic_order": "none"}, "notes_on_the_results": {"notes": ["Electrons, whose edge lies at Γ: 29.0 mₑ at 9° from the normal to the bc plane, 72 along b and 78 at 9° from c, with a harmonic mean of 49.0. Their density-of-states mass, with all bands and valleys, is 13.9 mₑ. At the edge's own wavevector, the next band lies 0.02 eV higher. Among the states within 0.1 eV of the edge, that vertical distance falls to zero.", "A check of the slopes at some points suggests that the interpolation makes the electrons about 9% too heavy."], "on_the_method": {"known_error": "We have no test on bands as narrow as its electrons' and holes', whose masses depend strongly on the functional, and whose real carriers often hop as small polarons."}}, "run_times": {"this_property": ["r²SCAN+rVV10 single point with band energies, 6 runs (48 atoms, 10 k-points): from 15 s (bands at 1 k-point) to 5.0 min (bands at 320 k-points) on 16 vCPUs (AMD EPYC), summing to 13 min.", "BoltzTraP2, band interpolation and Boltzmann transport (48 atoms, 22 bands, 85 irreducible k-points): 5 s on 4 vCPUs (Intel Xeon).", "Together these used 3.4 vCPU-hours."]}}